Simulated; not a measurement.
{"series": "A molecule breaks one of a surface atom's bonds (the etchant: HCl; the proton's relay: H₂O; the surface: α-quartz SiO₂(0001) with 9.7 geminal silanols per nm²; the site: 1; the atom's end groups at first: F₂; the kind of bond: one to the solid; the earlier steps' gas: HF)", "what_changes": "the number of earlier steps on that atom", "about": "These values are gathered from the members' own records, and the series may have further members that aren't given here. A pair of members is compared in the methods that have both. The methods disagree on it if two put it in opposite orders, each by more than any stated margin, and it's otherwise too close to tell if one is within that margin. Signs are counted likewise. A percentage is null where the mean size is within the margin. Agreement between methods doesn't show that they're right.", "quantities": [{"quantity": "the barrier from the lowest earlier minimum on the surface to the saddle, in eV", "methods_and_checks": [{"for": ["0, (*O)₂SiF₂, bond to *O (a back bond)"], "about": "Plane-wave PAW DFT on slabs in VASP 6.6.1, with no zero-point terms. A learned potential proposed the structures, r²SCAN+rVV10 converged them, and any other method is a single point on those. Where 17 saddles from the same search were set against experiments, mostly for small molecules on silicon and metals, r²SCAN+rVV10's energy from the gas was off by 0.38 eV on average (70% of their mean size), and too low in 16. Against seven measured activation energies of eliminations from silanes, halodisilanes and germanes in the gas, r²SCAN+rVV10 with zero-point terms was off by 0.18 eV on average (8%), and missed our mark on the changes between like reactions (0.28 eV off, or about 100% of their mean size). On those molecules ωB97M-V (7%) and CCSD(T) (5%) met our marks. The highest step of one atom's removal didn't predict the measured activation energies of eight whole etches of Si and SiO₂, and missed our mark. Three of those, all by halogens or their atoms, had a stage for which no path to a stable product was found, and the other five were off by 0.8 eV on average (about 80%). These checks, and any counts of repeated searches, are from calculations in our DFT code, another code. The quickest 26 of 28 steps that were searched afresh in both codes had the same sort of outcome, though in one a search found only a part of the path. Their r²SCAN+rVV10 barriers and other energies differed by a mean 0.018 eV (under 2%), and by at most 0.05 eV but for two reaction energies (0.13 and 0.28 eV), whose searches probably found different products. The other 2 weren't compared. RPBE has no dispersion term, so can put a state that dispersion binds, as it does a large adsorbed molecule, far too high. The methods' agreement is therefore also counted without it."}, {"for": ["1, (*O)SiF₃, bond to *O (a back bond)"], "about": "Plane-wave PAW DFT on slabs in VASP 6.6.1, with no zero-point terms. A learned potential proposed the structures, r²SCAN+rVV10 converged them, and any other method is a single point on those. Where 17 saddles from the same search were set against experiments, mostly for small molecules on silicon and metals, r²SCAN+rVV10's energy from the gas was off by 0.38 eV on average (70% of their mean size), and too low in 16. Against seven measured activation energies of eliminations from silanes, halodisilanes and germanes in the gas, r²SCAN+rVV10 with zero-point terms was off by 0.18 eV on average (8%), and missed our mark on the changes between like reactions (0.28 eV off, or about 100% of their mean size). On those molecules ωB97M-V (7%) and CCSD(T) (5%) met our marks. The highest step of one atom's removal didn't predict the measured activation energies of eight whole etches of Si and SiO₂, and missed our mark. Three of those, all by halogens or their atoms, had a stage for which no path to a stable product was found, and the other five were off by 0.8 eV on average (about 80%). These checks, and any counts of repeated searches, are from calculations in our DFT code, another code. The quickest 26 of 28 steps that were searched afresh in both codes had the same sort of outcome, though in one a search found only a part of the path. Their r²SCAN+rVV10 barriers and other energies differed by a mean 0.018 eV (under 2%), and by at most 0.05 eV but for two reaction energies (0.13 and 0.28 eV), whose searches probably found different products. The other 2 weren't compared. RPBE has no dispersion term, so can put a state that dispersion binds, as it does a large adsorbed molecule, far too high. The methods' agreement is therefore also counted without it. A value “on a cluster” is a hybrid's on the slab, corrected to the named method on a cluster that is cut from it, and so isn't independent of that hybrid's."}], "members": [{"member": "0, (*O)₂SiF₂, bond to *O (a back bond)", "note": "In its adsorbed complex a proton is shared or has passed to a base. A proton is held on the way by the surface's own O, so the surface helps this path as a base or a relay would. The relay gives its proton to a neighbouring silanol, which delivers it at the highest saddle, without the relay. ", "r²SCAN+rVV10": 1.34, "HSE06-D3(BJ)": 1.41, "rev-vdW-DF2": 1.31, "RPBE": 1.6}, {"member": "1, (*O)SiF₃, bond to *O (a back bond)", "note": "In its adsorbed complex a proton is shared or has passed to a base.", "r²SCAN+rVV10": 1.38, "CCSD(T) on a cluster": 1.46, "HSE06-D3(BJ)": 1.47, "rev-vdW-DF2": 1.34, "RPBE": 1.97, "ωB97M-V on a cluster": 1.39}], "agreement": {"margin": 0.03, "all methods but RPBE and CCSD(T) on a cluster and ωB97M-V on a cluster": {"on_each_member's_sign": {"agree": 2, "disagree": 0}, "on_each_pair's_order": {"agree": 0, "disagree": 0, "too_close_to_tell": 1}}, "all methods": {"on_each_member's_sign": {"agree": 2, "disagree": 0}, "on_each_pair's_order": {"agree": 0, "disagree": 0, "too_close_to_tell": 1}}, "HSE06-D3(BJ) against r²SCAN+rVV10": {"on_each_member's_sign": {"agree": 2, "disagree": 0}, "on_each_pair's_order": {"agree": 1, "disagree": 0}, "mean_difference": 0.08, "mean_absolute_difference_as_percent_of_the_mean_size": 5.9, "mean_absolute_difference_in_changes_between_members_as_percent_of_their_mean_size": 50.0}, "rev-vdW-DF2 against r²SCAN+rVV10": {"on_each_member's_sign": {"agree": 2, "disagree": 0}, "on_each_pair's_order": {"agree": 0, "disagree": 0, "too_close_to_tell": 1}, "mean_difference": -0.035, "mean_absolute_difference_as_percent_of_the_mean_size": 2.6, "mean_absolute_difference_in_changes_between_members_as_percent_of_their_mean_size": 25.0}, "RPBE against r²SCAN+rVV10": {"on_each_member's_sign": {"agree": 2, "disagree": 0}, "on_each_pair's_order": {"agree": 1, "disagree": 0}, "mean_difference": 0.425, "mean_absolute_difference_as_percent_of_the_mean_size": 31.3, "mean_absolute_difference_in_changes_between_members_as_percent_of_their_mean_size": 825.0}}}, {"quantity": "the largest rise on the whole way from the reactants to the products, any desorption included, in eV", "methods_and_checks": [{"for": ["0, (*O)₂SiF₂, bond to *O (a back bond)"], "about": "Plane-wave PAW DFT on slabs in VASP 6.6.1, with no zero-point terms. A learned potential proposed the structures, r²SCAN+rVV10 converged them, and any other method is a single point on those. Where 17 saddles from the same search were set against experiments, mostly for small molecules on silicon and metals, r²SCAN+rVV10's energy from the gas was off by 0.38 eV on average (70% of their mean size), and too low in 16. Against seven measured activation energies of eliminations from silanes, halodisilanes and germanes in the gas, r²SCAN+rVV10 with zero-point terms was off by 0.18 eV on average (8%), and missed our mark on the changes between like reactions (0.28 eV off, or about 100% of their mean size). On those molecules ωB97M-V (7%) and CCSD(T) (5%) met our marks. The highest step of one atom's removal didn't predict the measured activation energies of eight whole etches of Si and SiO₂, and missed our mark. Three of those, all by halogens or their atoms, had a stage for which no path to a stable product was found, and the other five were off by 0.8 eV on average (about 80%). These checks, and any counts of repeated searches, are from calculations in our DFT code, another code. The quickest 26 of 28 steps that were searched afresh in both codes had the same sort of outcome, though in one a search found only a part of the path. Their r²SCAN+rVV10 barriers and other energies differed by a mean 0.018 eV (under 2%), and by at most 0.05 eV but for two reaction energies (0.13 and 0.28 eV), whose searches probably found different products. The other 2 weren't compared. RPBE has no dispersion term, so can put a state that dispersion binds, as it does a large adsorbed molecule, far too high. The methods' agreement is therefore also counted without it."}, {"for": ["1, (*O)SiF₃, bond to *O (a back bond)"], "about": "Plane-wave PAW DFT on slabs in VASP 6.6.1, with no zero-point terms. A learned potential proposed the structures, r²SCAN+rVV10 converged them, and any other method is a single point on those. Where 17 saddles from the same search were set against experiments, mostly for small molecules on silicon and metals, r²SCAN+rVV10's energy from the gas was off by 0.38 eV on average (70% of their mean size), and too low in 16. Against seven measured activation energies of eliminations from silanes, halodisilanes and germanes in the gas, r²SCAN+rVV10 with zero-point terms was off by 0.18 eV on average (8%), and missed our mark on the changes between like reactions (0.28 eV off, or about 100% of their mean size). On those molecules ωB97M-V (7%) and CCSD(T) (5%) met our marks. The highest step of one atom's removal didn't predict the measured activation energies of eight whole etches of Si and SiO₂, and missed our mark. Three of those, all by halogens or their atoms, had a stage for which no path to a stable product was found, and the other five were off by 0.8 eV on average (about 80%). These checks, and any counts of repeated searches, are from calculations in our DFT code, another code. The quickest 26 of 28 steps that were searched afresh in both codes had the same sort of outcome, though in one a search found only a part of the path. Their r²SCAN+rVV10 barriers and other energies differed by a mean 0.018 eV (under 2%), and by at most 0.05 eV but for two reaction energies (0.13 and 0.28 eV), whose searches probably found different products. The other 2 weren't compared. RPBE has no dispersion term, so can put a state that dispersion binds, as it does a large adsorbed molecule, far too high. The methods' agreement is therefore also counted without it. A value “on a cluster” is a hybrid's on the slab, corrected to the named method on a cluster that is cut from it, and so isn't independent of that hybrid's."}], "members": [{"member": "0, (*O)₂SiF₂, bond to *O (a back bond)", "note": "In its adsorbed complex a proton is shared or has passed to a base. It includes the relay's own desorption. A proton is held on the way by the surface's own O, so the surface helps this path as a base or a relay would. The relay gives its proton to a neighbouring silanol, which delivers it at the highest saddle, without the relay. ", "r²SCAN+rVV10": 1.42, "HSE06-D3(BJ)": 1.41, "rev-vdW-DF2": 1.38, "RPBE": 1.6}, {"member": "1, (*O)SiF₃, bond to *O (a back bond)", "note": "In its adsorbed complex a proton is shared or has passed to a base. It includes the relay's own desorption. In r²SCAN+rVV10 its surface after the step lies 0.41 eV above the lowest product found, so a better way to the gas may need up to that much less.", "r²SCAN+rVV10": 1.94, "CCSD(T) on a cluster": 1.66, "HSE06-D3(BJ)": 1.77, "rev-vdW-DF2": 1.61, "RPBE": 1.97, "ωB97M-V on a cluster": 1.73}], "agreement": {"margin": 0.03, "all methods but RPBE and CCSD(T) on a cluster and ωB97M-V on a cluster": {"on_each_member's_sign": {"agree": 2, "disagree": 0}, "on_each_pair's_order": {"agree": 1, "disagree": 0}}, "all methods": {"on_each_member's_sign": {"agree": 2, "disagree": 0}, "on_each_pair's_order": {"agree": 1, "disagree": 0}}, "HSE06-D3(BJ) against r²SCAN+rVV10": {"on_each_member's_sign": {"agree": 2, "disagree": 0}, "on_each_pair's_order": {"agree": 1, "disagree": 0}, "mean_difference": -0.09, "mean_absolute_difference_as_percent_of_the_mean_size": 5.4, "mean_absolute_difference_in_changes_between_members_as_percent_of_their_mean_size": 30.8}, "rev-vdW-DF2 against r²SCAN+rVV10": {"on_each_member's_sign": {"agree": 2, "disagree": 0}, "on_each_pair's_order": {"agree": 1, "disagree": 0}, "mean_difference": -0.185, "mean_absolute_difference_as_percent_of_the_mean_size": 11.0, "mean_absolute_difference_in_changes_between_members_as_percent_of_their_mean_size": 55.8}, "RPBE against r²SCAN+rVV10": {"on_each_member's_sign": {"agree": 2, "disagree": 0}, "on_each_pair's_order": {"agree": 1, "disagree": 0}, "mean_difference": 0.105, "mean_absolute_difference_as_percent_of_the_mean_size": 6.3, "mean_absolute_difference_in_changes_between_members_as_percent_of_their_mean_size": 28.8}}}, {"quantity": "the saddle's energy from the gas, in eV", "methods_and_checks": [{"for": ["0, (*O)₂SiF₂, bond to *O (a back bond)"], "about": "Plane-wave PAW DFT on slabs in VASP 6.6.1, with no zero-point terms. A learned potential proposed the structures, r²SCAN+rVV10 converged them, and any other method is a single point on those. Where 17 saddles from the same search were set against experiments, mostly for small molecules on silicon and metals, r²SCAN+rVV10's energy from the gas was off by 0.38 eV on average (70% of their mean size), and too low in 16. Against seven measured activation energies of eliminations from silanes, halodisilanes and germanes in the gas, r²SCAN+rVV10 with zero-point terms was off by 0.18 eV on average (8%), and missed our mark on the changes between like reactions (0.28 eV off, or about 100% of their mean size). On those molecules ωB97M-V (7%) and CCSD(T) (5%) met our marks. The highest step of one atom's removal didn't predict the measured activation energies of eight whole etches of Si and SiO₂, and missed our mark. Three of those, all by halogens or their atoms, had a stage for which no path to a stable product was found, and the other five were off by 0.8 eV on average (about 80%). These checks, and any counts of repeated searches, are from calculations in our DFT code, another code. The quickest 26 of 28 steps that were searched afresh in both codes had the same sort of outcome, though in one a search found only a part of the path. Their r²SCAN+rVV10 barriers and other energies differed by a mean 0.018 eV (under 2%), and by at most 0.05 eV but for two reaction energies (0.13 and 0.28 eV), whose searches probably found different products. The other 2 weren't compared. RPBE has no dispersion term, so can put a state that dispersion binds, as it does a large adsorbed molecule, far too high. The methods' agreement is therefore also counted without it."}, {"for": ["1, (*O)SiF₃, bond to *O (a back bond)"], "about": "Plane-wave PAW DFT on slabs in VASP 6.6.1, with no zero-point terms. A learned potential proposed the structures, r²SCAN+rVV10 converged them, and any other method is a single point on those. Where 17 saddles from the same search were set against experiments, mostly for small molecules on silicon and metals, r²SCAN+rVV10's energy from the gas was off by 0.38 eV on average (70% of their mean size), and too low in 16. Against seven measured activation energies of eliminations from silanes, halodisilanes and germanes in the gas, r²SCAN+rVV10 with zero-point terms was off by 0.18 eV on average (8%), and missed our mark on the changes between like reactions (0.28 eV off, or about 100% of their mean size). On those molecules ωB97M-V (7%) and CCSD(T) (5%) met our marks. The highest step of one atom's removal didn't predict the measured activation energies of eight whole etches of Si and SiO₂, and missed our mark. Three of those, all by halogens or their atoms, had a stage for which no path to a stable product was found, and the other five were off by 0.8 eV on average (about 80%). These checks, and any counts of repeated searches, are from calculations in our DFT code, another code. The quickest 26 of 28 steps that were searched afresh in both codes had the same sort of outcome, though in one a search found only a part of the path. Their r²SCAN+rVV10 barriers and other energies differed by a mean 0.018 eV (under 2%), and by at most 0.05 eV but for two reaction energies (0.13 and 0.28 eV), whose searches probably found different products. The other 2 weren't compared. RPBE has no dispersion term, so can put a state that dispersion binds, as it does a large adsorbed molecule, far too high. The methods' agreement is therefore also counted without it. A value “on a cluster” is a hybrid's on the slab, corrected to the named method on a cluster that is cut from it, and so isn't independent of that hybrid's."}], "members": [{"member": "0, (*O)₂SiF₂, bond to *O (a back bond)", "note": "In its adsorbed complex a proton is shared or has passed to a base. A proton is held on the way by the surface's own O, so the surface helps this path as a base or a relay would. The relay gives its proton to a neighbouring silanol, which delivers it at the highest saddle, without the relay. ", "r²SCAN+rVV10": 0.1, "HSE06-D3(BJ)": 0.26, "rev-vdW-DF2": 0.19, "RPBE": 1.2}, {"member": "1, (*O)SiF₃, bond to *O (a back bond)", "note": "In its adsorbed complex a proton is shared or has passed to a base.", "r²SCAN+rVV10": 0.21, "CCSD(T) on a cluster": 0.58, "HSE06-D3(BJ)": 0.38, "rev-vdW-DF2": 0.3, "RPBE": 1.52, "ωB97M-V on a cluster": 0.43}], "agreement": {"margin": 0.03, "all methods but RPBE and CCSD(T) on a cluster and ωB97M-V on a cluster": {"on_each_member's_sign": {"agree": 2, "disagree": 0}, "on_each_pair's_order": {"agree": 1, "disagree": 0}}, "all methods": {"on_each_member's_sign": {"agree": 2, "disagree": 0}, "on_each_pair's_order": {"agree": 1, "disagree": 0}}, "HSE06-D3(BJ) against r²SCAN+rVV10": {"on_each_member's_sign": {"agree": 2, "disagree": 0}, "on_each_pair's_order": {"agree": 1, "disagree": 0}, "mean_difference": 0.165, "mean_absolute_difference_as_percent_of_the_mean_size": 106.5, "mean_absolute_difference_in_changes_between_members_as_percent_of_their_mean_size": 9.1}, "rev-vdW-DF2 against r²SCAN+rVV10": {"on_each_member's_sign": {"agree": 2, "disagree": 0}, "on_each_pair's_order": {"agree": 1, "disagree": 0}, "mean_difference": 0.09, "mean_absolute_difference_as_percent_of_the_mean_size": 58.1, "mean_absolute_difference_in_changes_between_members_as_percent_of_their_mean_size": 0.0}, "RPBE against r²SCAN+rVV10": {"on_each_member's_sign": {"agree": 2, "disagree": 0}, "on_each_pair's_order": {"agree": 1, "disagree": 0}, "mean_difference": 1.21, "mean_absolute_difference_as_percent_of_the_mean_size": 777.4, "mean_absolute_difference_in_changes_between_members_as_percent_of_their_mean_size": 190.9}}}, {"quantity": "the adsorption energy, in eV", "methods_and_checks": [{"for": ["0, (*O)₂SiF₂, bond to *O (a back bond)"], "about": "Plane-wave PAW DFT on slabs in VASP 6.6.1, with no zero-point terms. A learned potential proposed the structures, r²SCAN+rVV10 converged them, and any other method is a single point on those. Where 17 saddles from the same search were set against experiments, mostly for small molecules on silicon and metals, r²SCAN+rVV10's energy from the gas was off by 0.38 eV on average (70% of their mean size), and too low in 16. Against seven measured activation energies of eliminations from silanes, halodisilanes and germanes in the gas, r²SCAN+rVV10 with zero-point terms was off by 0.18 eV on average (8%), and missed our mark on the changes between like reactions (0.28 eV off, or about 100% of their mean size). On those molecules ωB97M-V (7%) and CCSD(T) (5%) met our marks. The highest step of one atom's removal didn't predict the measured activation energies of eight whole etches of Si and SiO₂, and missed our mark. Three of those, all by halogens or their atoms, had a stage for which no path to a stable product was found, and the other five were off by 0.8 eV on average (about 80%). These checks, and any counts of repeated searches, are from calculations in our DFT code, another code. The quickest 26 of 28 steps that were searched afresh in both codes had the same sort of outcome, though in one a search found only a part of the path. Their r²SCAN+rVV10 barriers and other energies differed by a mean 0.018 eV (under 2%), and by at most 0.05 eV but for two reaction energies (0.13 and 0.28 eV), whose searches probably found different products. The other 2 weren't compared. RPBE has no dispersion term, so can put a state that dispersion binds, as it does a large adsorbed molecule, far too high. The methods' agreement is therefore also counted without it."}, {"for": ["1, (*O)SiF₃, bond to *O (a back bond)"], "about": "Plane-wave PAW DFT on slabs in VASP 6.6.1, with no zero-point terms. A learned potential proposed the structures, r²SCAN+rVV10 converged them, and any other method is a single point on those. Where 17 saddles from the same search were set against experiments, mostly for small molecules on silicon and metals, r²SCAN+rVV10's energy from the gas was off by 0.38 eV on average (70% of their mean size), and too low in 16. Against seven measured activation energies of eliminations from silanes, halodisilanes and germanes in the gas, r²SCAN+rVV10 with zero-point terms was off by 0.18 eV on average (8%), and missed our mark on the changes between like reactions (0.28 eV off, or about 100% of their mean size). On those molecules ωB97M-V (7%) and CCSD(T) (5%) met our marks. The highest step of one atom's removal didn't predict the measured activation energies of eight whole etches of Si and SiO₂, and missed our mark. Three of those, all by halogens or their atoms, had a stage for which no path to a stable product was found, and the other five were off by 0.8 eV on average (about 80%). These checks, and any counts of repeated searches, are from calculations in our DFT code, another code. The quickest 26 of 28 steps that were searched afresh in both codes had the same sort of outcome, though in one a search found only a part of the path. Their r²SCAN+rVV10 barriers and other energies differed by a mean 0.018 eV (under 2%), and by at most 0.05 eV but for two reaction energies (0.13 and 0.28 eV), whose searches probably found different products. The other 2 weren't compared. RPBE has no dispersion term, so can put a state that dispersion binds, as it does a large adsorbed molecule, far too high. The methods' agreement is therefore also counted without it. A value “on a cluster” is a hybrid's on the slab, corrected to the named method on a cluster that is cut from it, and so isn't independent of that hybrid's."}], "members": [{"member": "0, (*O)₂SiF₂, bond to *O (a back bond)", "note": "In its adsorbed complex a proton is shared or has passed to a base.", "r²SCAN+rVV10": -1.24, "HSE06-D3(BJ)": -1.14, "rev-vdW-DF2": -1.12, "RPBE": -0.4}, {"member": "1, (*O)SiF₃, bond to *O (a back bond)", "note": "In its adsorbed complex a proton is shared or has passed to a base.", "r²SCAN+rVV10": -1.17, "CCSD(T) on a cluster": -0.88, "HSE06-D3(BJ)": -1.09, "rev-vdW-DF2": -1.04, "RPBE": -0.44, "ωB97M-V on a cluster": -0.96}], "agreement": {"margin": 0.03, "all methods but RPBE and CCSD(T) on a cluster and ωB97M-V on a cluster": {"on_each_member's_sign": {"agree": 2, "disagree": 0}, "on_each_pair's_order": {"agree": 1, "disagree": 0}}, "all methods": {"on_each_member's_sign": {"agree": 2, "disagree": 0}, "on_each_pair's_order": {"agree": 0, "disagree": 1}}, "HSE06-D3(BJ) against r²SCAN+rVV10": {"on_each_member's_sign": {"agree": 2, "disagree": 0}, "on_each_pair's_order": {"agree": 1, "disagree": 0}, "mean_difference": 0.09, "mean_absolute_difference_as_percent_of_the_mean_size": 7.5, "mean_absolute_difference_in_changes_between_members_as_percent_of_their_mean_size": 28.6}, "rev-vdW-DF2 against r²SCAN+rVV10": {"on_each_member's_sign": {"agree": 2, "disagree": 0}, "on_each_pair's_order": {"agree": 1, "disagree": 0}, "mean_difference": 0.125, "mean_absolute_difference_as_percent_of_the_mean_size": 10.4, "mean_absolute_difference_in_changes_between_members_as_percent_of_their_mean_size": 14.3}, "RPBE against r²SCAN+rVV10": {"on_each_member's_sign": {"agree": 2, "disagree": 0}, "on_each_pair's_order": {"agree": 0, "disagree": 1}, "mean_difference": 0.785, "mean_absolute_difference_as_percent_of_the_mean_size": 65.1, "mean_absolute_difference_in_changes_between_members_as_percent_of_their_mean_size": 157.1}}}, {"quantity": "the reaction energy, in eV", "methods_and_checks": [{"for": ["0, (*O)₂SiF₂, bond to *O (a back bond)"], "about": "Plane-wave PAW DFT on slabs in VASP 6.6.1, with no zero-point terms. A learned potential proposed the structures, r²SCAN+rVV10 converged them, and any other method is a single point on those. Where 17 saddles from the same search were set against experiments, mostly for small molecules on silicon and metals, r²SCAN+rVV10's energy from the gas was off by 0.38 eV on average (70% of their mean size), and too low in 16. Against seven measured activation energies of eliminations from silanes, halodisilanes and germanes in the gas, r²SCAN+rVV10 with zero-point terms was off by 0.18 eV on average (8%), and missed our mark on the changes between like reactions (0.28 eV off, or about 100% of their mean size). On those molecules ωB97M-V (7%) and CCSD(T) (5%) met our marks. The highest step of one atom's removal didn't predict the measured activation energies of eight whole etches of Si and SiO₂, and missed our mark. Three of those, all by halogens or their atoms, had a stage for which no path to a stable product was found, and the other five were off by 0.8 eV on average (about 80%). These checks, and any counts of repeated searches, are from calculations in our DFT code, another code. The quickest 26 of 28 steps that were searched afresh in both codes had the same sort of outcome, though in one a search found only a part of the path. Their r²SCAN+rVV10 barriers and other energies differed by a mean 0.018 eV (under 2%), and by at most 0.05 eV but for two reaction energies (0.13 and 0.28 eV), whose searches probably found different products. The other 2 weren't compared. RPBE has no dispersion term, so can put a state that dispersion binds, as it does a large adsorbed molecule, far too high. The methods' agreement is therefore also counted without it."}, {"for": ["1, (*O)SiF₃, bond to *O (a back bond)"], "about": "Plane-wave PAW DFT on slabs in VASP 6.6.1, with no zero-point terms. A learned potential proposed the structures, r²SCAN+rVV10 converged them, and any other method is a single point on those. Where 17 saddles from the same search were set against experiments, mostly for small molecules on silicon and metals, r²SCAN+rVV10's energy from the gas was off by 0.38 eV on average (70% of their mean size), and too low in 16. Against seven measured activation energies of eliminations from silanes, halodisilanes and germanes in the gas, r²SCAN+rVV10 with zero-point terms was off by 0.18 eV on average (8%), and missed our mark on the changes between like reactions (0.28 eV off, or about 100% of their mean size). On those molecules ωB97M-V (7%) and CCSD(T) (5%) met our marks. The highest step of one atom's removal didn't predict the measured activation energies of eight whole etches of Si and SiO₂, and missed our mark. Three of those, all by halogens or their atoms, had a stage for which no path to a stable product was found, and the other five were off by 0.8 eV on average (about 80%). These checks, and any counts of repeated searches, are from calculations in our DFT code, another code. The quickest 26 of 28 steps that were searched afresh in both codes had the same sort of outcome, though in one a search found only a part of the path. Their r²SCAN+rVV10 barriers and other energies differed by a mean 0.018 eV (under 2%), and by at most 0.05 eV but for two reaction energies (0.13 and 0.28 eV), whose searches probably found different products. The other 2 weren't compared. RPBE has no dispersion term, so can put a state that dispersion binds, as it does a large adsorbed molecule, far too high. The methods' agreement is therefore also counted without it. A value “on a cluster” is a hybrid's on the slab, corrected to the named method on a cluster that is cut from it, and so isn't independent of that hybrid's."}], "members": [{"member": "0, (*O)₂SiF₂, bond to *O (a back bond)", "note": "In its adsorbed complex a proton is shared or has passed to a base. It's to the lowest product found. The path's own is +0.18 eV in r²SCAN+rVV10. r²SCAN+rVV10 chose that product, and in RPBE the record's other one is lower.", "r²SCAN+rVV10": 0.14, "HSE06-D3(BJ)": 0.21, "rev-vdW-DF2": 0.22}, {"member": "1, (*O)SiF₃, bond to *O (a back bond)", "note": "In its adsorbed complex a proton is shared or has passed to a base. It's to the lowest product found. The path's own is +0.76 eV in r²SCAN+rVV10.", "r²SCAN+rVV10": 0.35, "HSE06-D3(BJ)": 0.24, "rev-vdW-DF2": 0.16, "RPBE": -0.6}]}]}